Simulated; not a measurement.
{"formula": "La21Fe8C12Sb7", "space_group": "Fm-3m", "property": "Mössbauer parameters", "of": {"nucleus": "121Sb"}, "method": {"name": "r²SCAN", "program": "dft", "known_error": "In our tests its isomer shifts missed 16 measured ones by 0.5 mm/s on average, and its quadrupole couplings missed 83 measured ones of various elements, three of them Sb's, by 10% in the median."}, "notes": ["The parameters are for atoms at rest. Velocities are for the γ ray of 37.13 keV. The coupling is eQVzz, for the ground level's tabulated quadrupole moment Q of −543 mb (Stone, IAEA, INDC(NDS)-0833, 2021). A site's number counts its element's sites in the structure's order.", "The hyperfine field rests on the calculated magnetic order, leaves out its orbital and dipolar parts, and isn't given as a value. At Sb in Pd₂MnSb it was 15% too large (Phys. Rev. C 13, OSTI 7362589).", "The isomer shift is against InSb, from the density at the nucleus by a straight line that is fitted to the measured shifts of 16 sites. In our tests that line put InSb itself at +0.47 mm/s, and not at zero. How well it ranks similar crystals hasn't been tested.", "Spin–orbit coupling is left out, which can move the gradients at and beside Sb. In our tests it moved some heavy elements' by next to nothing, and Bi's in Bi₂Se₃ by over half.", "The gradients are those of the magnetic state, whose order, uneven filling of the orbitals or slight distortion can give a site a gradient or an asymmetry that the structure's symmetry forbids.", "The remaining notes are on the crystal's structure and ground state.", "r²SCAN puts the magnetic metals Cr, Fe and Co too low in energy beside many of their compounds, so one that has been made can seem unstable, most of all where that element is among its competing phases.", "r²SCAN can give a metal moments that are too large, or that the real one lacks, and can choose the wrong order."], "caution": "Some of these results are doubtful; see the notes after them.", "values": {"sites": {"Sb1": {"isomer_shift_mm_per_s": -1.17, "quadrupole_coupling_mm_per_s": -0.43, "Vzz_1e21_V_per_m2": 0.98, "asymmetry": 0, "Vzz_axis": "along ⟨100⟩ (towards a neighbouring Sb)", "contact_hyperfine_field_T": null}, "Sb2": {"isomer_shift_mm_per_s": 0.99, "quadrupole_coupling_mm_per_s": -6.59, "Vzz_1e21_V_per_m2": 15.0, "asymmetry": 0.04, "Vzz_axis": "along ⟨100⟩", "contact_hyperfine_field_T": null}}, "mean_isomer_shift_mm_per_s": 0.68}, "structure": {"cell": {"a": 16.534}, "sites": [["La", "4a", 0, 0, 0], ["La", "32f", 0.367, 0.367, 0.367], ["La", "48h", 0, 0.1722, 0.1722], ["Fe", "32f", 0.1953, 0.1953, 0.1953], ["C", "48g", 0.1096, 0.25, 0.25], ["Sb", "4b", 0.5, 0.5, 0.5], ["Sb", "24e", 0.2724, 0, 0]], "relaxed_in": "r²SCAN", "starting_structure": "a measured one from the Crystallography Open Database"}, "ground_state": {"method": "r²SCAN", "program": "dft", "energy_above_hull_meV_per_atom": 30, "magnetic_order": "antiferromagnetic"}, "notes_on_the_results": {"notes": ["At Sb1, a coarser mesh of k-points changes the quadrupole coupling by 0.04 mm/s.", "At Sb1 the calculation gives a contact hyperfine field of size 0.1 T.", "At Sb2 the calculation gives a contact hyperfine field of size 0.3 to 0.8 T.", "By Löwdin's projections, Sb1's valence shell holds 1.76 s and 3.67 p electrons, of which the p orbital along the axis of Vzz holds 1.22 electrons, and the two across it 1.23 each on average; Sb2's valence shell holds 1.54 s and 3.86 p electrons, of which the p orbital along the axis of Vzz holds 1.22 electrons, and the two across it 1.32 each on average. These counts move charge from anions to cations, so they compare only between sites with like neighbours, and to about 0.03 electron. In our tests an imbalance of under 0.2 electron followed the gradient poorly. In a few test crystals an s electron was worth about −19 mm/s of shift, and a p electron +1.", "The structure's symmetry would allow no gradient at Sb1, but the magnetic order, or a distortion too slight to be shown, breaks that symmetry.", "The remaining notes are on the crystal's structure and ground state.", "In its magnetic order, a distortion shifts atoms by up to 0.02 Å, which is averaged out in the structure that is given."]}, "run_times": {"this_property": ["r²SCAN single point with electric field gradients (96 atoms, 64 k-points, spin-polarised): 29 min on 32 vCPUs (AMD EPYC).", "r²SCAN single point with electric field gradients (96 atoms, 36 k-points, spin-polarised): 50 min on 16 vCPUs (AMD EPYC).", "r²SCAN single point (96 atoms, 54 k-points, spin-polarised): 38 min on 32 vCPUs (AMD EPYC).", "Together these used 49 vCPU-hours."]}}